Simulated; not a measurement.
{"formula": "YCuGa2", "space_group": "Cmcm", "property": "orbital make-up of the electronic states", "method": {"name": "r²SCAN, with Löwdin's projections of the states", "program": "our DFT code", "known_error": "In our tests on 61 crystals, our DFT code and VASP agreed within 0.05 eV on a centre and 1 point on a share nine times in ten, but another choice of orbitals often changes a share by 10 to 60% of itself, and typically moves a centre by 0.1 eV, or by 0.3 for an early metal's d and 0.7 for a metal's p."}, "notes": ["Our DFT code projects the states on free atoms' orbitals, made orthogonal by Löwdin's method, and our own script averages over energy, so counts and shares are approximate.", "A shell's centre is the mean energy of the middle 80% of its filled states, over all its element's atoms, and its marks are the means around their 10% and 90% points. Its count includes its share of the bonds, so a formally empty shell has one too.", "Energies are from the Fermi level, and states are counted down to −12 eV, or −17 for Y 4d, Ga 4s and Ga 4p. A shell may have gaps between its marks, so its centre is a mean and needn't be a level. Weight in a distant band can pull a mark far out, and the centre too.", "Densities of states are of both spins, and are converged to about 5%, except beside narrow peaks and in dips. Those at the Fermi level are averaged over about 0.1 eV, so beside a steep edge they take in its tail.", "The rest of the states lies in shells that aren't named, such as most elements' outer s, or in no orbital, as between the atoms. Most metals' empty p shells aren't projected on, so their neighbours' counts and shares take in part of that weight.", "The d shell of Y is wide enough to take in part of the neighbours' states, so its weight in the filled states and at the Fermi level can be too high."], "values": {"filled_shells": {"Y 4d": {"electrons_per_atom": 2.2, "centre_eV": -2.66, "lower_mark_eV": -7.1, "upper_mark_eV": -0.4}, "Cu 3d": {"electrons_per_atom": 9.7, "centre_eV": -3.6, "lower_mark_eV": -4.2, "upper_mark_eV": -2.8}, "Ga 4s": {"electrons_per_atom": 1.1, "centre_eV": -6.86, "lower_mark_eV": -9.4, "upper_mark_eV": -2.4}, "Ga 4p": {"electrons_per_atom": 2.4, "centre_eV": -3.15, "lower_mark_eV": -7.4, "upper_mark_eV": -0.9}}, "states_at_the_fermi_level_per_eV_per_atom": 0.38, "mean_states_per_eV_per_atom_in_ranges_from_the_fermi_level": {"−1.5 to 0 eV": 0.4, "−0.3 to 0 eV": 0.36, "0 to 0.3 eV": 0.35, "0 to 1.5 eV": 0.35}, "shares_at_the_fermi_level_percent": {"Y 4d": 45, "Ga 4p": 34, "Cu 3d": 9, "Ga 4s": 7, "the rest": 6}, "states_at_the_fermi_level_per_eV_per_atom_of_its_element": {"Y 4d": 0.69, "Cu 3d": 0.14, "Ga 4s": 0.055, "Ga 4p": 0.26}}, "structure": {"cell": {"a": 4.29, "b": 10.048, "c": 6.525}, "sites": [["Y", "4c", 0, 0.088, 0.25], ["Cu", "4c", 0, 0.7963, 0.25], ["Ga", "8f", 0, 0.3731, 0.0538]], "relaxed_in": "r²SCAN", "starting_structure": "a calculated one from the Alexandria database"}, "ground_state": {"method": "r²SCAN", "program": "our DFT code", "energy_above_hull_meV_per_atom": 40, "magnetic_order": "none"}, "notes_on_the_results": {"notes": ["Within 1.5 eV of the Fermi level the density of states, per eV and atom and averaged over about 0.1 eV, is highest (0.59) at −1.10 eV. Within 1.5 eV of the Fermi level it is lowest (0.23) at −0.35 eV.", "The remaining notes are on the crystal's structure and ground state.", "The crystal lies 40 meV per atom above another structure of this formula, one built by analogy with a form of CeCuGa₂, in space group Cmcm too but with its atoms arranged differently."]}, "run_times": {"this_property": ["Our DFT code, r²SCAN single point with density of states (8 atoms, 486 k-points, 2,890-point k-mesh for the density of states): 38 s on 16 vCPUs (Intel Xeon)."]}}